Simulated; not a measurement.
{"fragment": "Mo(CH3C(O)CHC(CH2)O)", "formula": "MoC5H6O2", "face": "Mo(111)", "about": "Part of a network of reactions for the thermal atomic layer deposition of Mo on itself. The slab was cut from the crystal at rev-vdW-DF2's lattice (a = 3.149 Å), and is 9.7 Å thick, with its lowest 50% of atoms held. In rev-vdW-DF2 its surface energy is 8% above that of the lowest face that was tried, (110). In rev-vdW-DF2's tests of this slab with Cl, CO and an adatom, a finer k-mesh than the energies' moved an energy of adsorption by up to 0.03 eV (1.5%), a wider cell (where the site was the same) by 0.010 eV (0.6%), and more held layers by 0.06 eV (3.7%), where the percentages are of those energies' mean size.", "method": "Plane-wave PAW DFT. rev-vdW-DF2 made the structures and vibrations, from starts that learned potentials proposed, and r²SCAN+rVV10, optB88-vdW and RPBE are single points on those structures. optB88-vdW is close kin to rev-vdW-DF2, so their agreement shows little, and RPBE has no dispersion, so it binds large fragments too weakly. A star marks what is adsorbed. Each fragment is alone in its cell on a clean face, where a film that grows is crowded and rough. Energies are electronic, with no zero-point energy unless they say so. The slab is Mo84, with its lowest 42 atoms held, in a cell of 1.20 nm² by 27.5 Å, with a dipole correction. Its k-mesh is 2×2 shifted for structures and 3×3 shifted for energies, which are extrapolated from a Gaussian smearing of 0.2 eV. Each energy had a search for lower electronic states. rev-vdW-DF2's also tested for a magnet, and the other methods have spin only where it found one. Free molecules and solids were relaxed in rev-vdW-DF2 too, in cells and meshes of their own, and each method has one cutoff for them and the slab. Atoms count as bonded within 1.22 times the sum of their covalent radii plus 0.1 Å, and hollows of different stacking aren't told apart. Wavenumbers are with the slab held still, so by the reduced mass the stretch of a bond to one of its atoms is too low, by up to about half where that atom is much the lighter.", "search": "The learned potential PET-MAD relaxed 112 starts, which were made by docking it at random sites. It then tried 96 changes to the lowest. Another learned potential relaxed 144 more starts. DFT relaxed 5 of the proposed structures.", "known_errors": ["Against 9 binding energies of H, O and small molecules on Ru, Rh and Ir, derived from measurements, the mean absolute error was 0.33 eV (29% of the mean size) in rev-vdW-DF2, 0.49 (43%) in r²SCAN+rVV10, 0.33 (29%) in optB88-vdW and 0.29 (25%) in RPBE. In rev-vdW-DF2, all of them were too strong. RPBE's error is mostly that of NH₃ and two alkanes, which it binds too weakly or not at all. In rev-vdW-DF2, 7 differences between them of over 0.2 eV (0.61 on average) were 25% off, and 100% had the right sign. So rev-vdW-DF2 missed our pass mark (0.2 eV and 25%, with differences under 50% off and 85% right in sign). Trends between faces are barely tested. No measured case had a halogen, a precursor or a large ligand, or was on Mo or a compound.", "In all 26 whole reactions that were checked against tabulated enthalpies (of metal halides, carbonyls and RuO₄), all four methods put the way from the gaseous precursor to the film too far uphill, by a mean 1.6 to 1.9 eV a molecule (47% to 57% of the mean size). Their spread doesn't show this error, and how it's shared among the steps is unknown.", "A random 75 early fragments were searched again, about three times as hard and from another seed. In rev-vdW-DF2 that found a state over 0.1 eV lower (3% of a mean formation energy) in 6 of them, by at most 0.8 eV. The larger ones among them had had about 50 to 65 starts on PET-MAD, where later ones have 112."], "first_starts_that_became_something_else_on_PET-MAD": {"Mo* + CH3C(O)CHC(CH2)O*": 4, "MoH(CH3C(O)CC(CH2)O)*": 4, "Mo(CH3C(O)CC(CH2)O)* + H*": 3, "MoHO(CH3C(O)CHC)(CH)*": 2, "others": 5}, "formation_energy_eV": {"reaction": "Mo(solid) + 5 CH4(g) + 2 H2O(g) → Mo(CH3C(O)CHC(CH2)O)* + 9 H2(g)", "rev-vdW-DF2": 2.53, "r²SCAN+rVV10": 2.89, "optB88-vdW": 2.44, "RPBE": 5.13, "range": "2.69 eV, 83% of their mean size (0.45 eV without RPBE)", "signs": "agree"}, "in_rev-vdW-DF2": {"bonded": "Mo to 7 Mo; C to 1 Mo (×4); O to 2 Mo (×2); H to 1 Mo", "bonds_to_the_slab_Å": {"Mo1–Mo(s)": [2.44, 2.6, 2.67, 2.68, 3.02, 3.02, 3.05], "C2–Mo(s)": [2.27], "C5–Mo(s)": [2.43], "O6–Mo(s)": [2.12, 2.17], "C9–Mo(s)": [2.3], "C10–Mo(s)": [2.54], "H12–Mo(s)": [2.09], "O14–Mo(s)": [2.13, 2.15]}, "own_bonds_Å": {"Mo1–C2": 2.42, "C2–C5": 1.47, "C5–O6": 1.38, "C5–C7": 1.41, "C7–C9": 1.44, "C9–C10": 1.51, "C10–H12": 1.15, "C9–O14": 1.4}, "bader_charge_e": -1.77, "bader_charges_e": {"Mo1": 0.08, "C2": -0.35, "C5": 0.42, "O6": -1.12, "C7": -0.07, "C9": 0.32, "C10": -0.04, "O14": -1.1}, "work_function_eV": {"clean": 4.27, "with_it": 3.82}, "d_band_centre_of_the_bonded_atoms_when_clean_eV": -0.16, "largest_move_of_a_slab_atom_Å": 0.18, "wavenumbers_cm-1": "99 127 158 167 190 207 212 219 243 269 309 350 364 408 422 468 515 543 588 651 737 812 856 926 951 988 1020 1065 1178 1221 1266 1333 1347 1374 1439 1503 2374 2717 2958 2996 3027 3081", "poses_and_their_eV_above_it_on_the_structures_mesh": [["Mo to 7 Mo; C to 1 Mo (×4); O to 2 Mo (×2); H to 1 Mo", 0.0], ["Mo to 7 Mo; C to 1 Mo (×3); O to 2 Mo (×2)", 0.05], ["Mo to 7 Mo; C to 1 Mo (×3); O to 1 Mo (×2); C to 2 Mo", 0.33], ["Mo to 7 Mo; C to 1 Mo (×3); O to 2 Mo (×2); C to 2 Mo", 0.42], ["Mo to 7 Mo; C to 1 Mo (×4); O to 2 Mo; O to 1 Mo", 0.47]], "structure_Å": "Mo1 0.00 0.00 0.87; C2 1.73 -0.97 2.25; H3 2.36 -0.40 2.95; H4 0.71 -1.11 2.69; C5 2.28 -2.27 1.83; O6 1.35 -3.16 1.36; C7 3.63 -2.64 2.02; H8 4.24 -1.92 2.58; C9 4.27 -3.89 1.72; C10 5.52 -4.25 2.47; H11 5.75 -3.55 3.28; H12 6.48 -4.32 1.84; H13 5.44 -5.28 2.87; O14 3.50 -4.99 1.32; Mo(s) 0.02 -0.01 -1.57; Mo(s) -2.57 0.49 -0.70; Mo(s) 0.82 -2.49 -0.63; Mo(s) 1.71 1.96 -0.67; Mo(s) -0.83 2.33 0.09; Mo(s) 2.53 -0.50 0.18; Mo(s) -1.74 -1.88 0.08; Mo(s) 1.73 -4.82 0.11; Mo(s) 5.83 -3.33 0.12; Mo(s) 4.18 -5.35 -0.67"}, "run_times": ["a search for a fragment's poses with the learned potential PET-MAD (98 atoms): 1,064 s on 16 vCPUs (AMD EPYC).", "relaxations with a learned potential, and not DFT (98 atoms): 30 s on one shared H100.", "rev-vdW-DF2 relaxation of a slab, 6 runs (84 to 98 atoms): 71 to 566 s each on 16 vCPUs (AMD EPYC, Intel Xeon).", "rev-vdW-DF2 single point on a slab, with a search for lower electronic states, 4 runs (84 to 98 atoms): 73 to 753 s each on 16 vCPUs (AMD EPYC, Intel Xeon).", "r²SCAN+rVV10 single point on a slab, with a search for lower electronic states, 2 runs (84 to 98 atoms): 220 to 454 s each on 16 vCPUs (AMD EPYC, Intel Xeon).", "optB88-vdW single point on a slab, with a search for lower electronic states, 2 runs (84 to 98 atoms): 70 to 79 s each on 16 vCPUs (AMD EPYC).", "RPBE single point on a slab, with a search for lower electronic states, 2 runs (84 to 98 atoms): 80 to 520 s each on 16 vCPUs (AMD EPYC, Intel Xeon).", "rev-vdW-DF2 force constants of an adsorbate by finite differences in the DFT code, 3 runs (98 atoms): 572 to 1,944 s each on 16 vCPUs (AMD EPYC, Intel Xeon)."]}